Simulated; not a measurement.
{"formula": "HgSe", "space_group": "F-43m", "property": "sound speeds, the Debye temperature, and rough estimates of the thermal conductivity", "method": {"name": "Christoffel's equation for sound, starting from the crystal as relaxed in PBE", "program": "dft", "run_in": "PBE", "by_quantity": ["Debye temperature, longitudinal speed of sound, transverse speed of sound: PBE, from the elastic constants"], "in_general": "The elastic constants, from strained cells in the ground state's own method, give the speeds and the Debye temperature. Cahill's model gives the conductivity of a glass, and Slack's formula a rough one for the crystal, with no scattering calculated and the anharmonicity guessed from Poisson's ratio. In our test on 51 measured crystals, with r²SCAN's elastic constants, Slack's was typically off by a factor of 2.6, either way. The ground state's own program gives the stresses. Our own scripts fit the elastic constants to them, and apply the published formulas."}, "structure": {"cell": {"a": 6.26}, "sites": [["Hg", "4a", 0, 0, 0], ["Se", "4c", 0.25, 0.25, 0.25]], "relaxed_in": "PBE", "starting_structure": "a measured one from the Crystallography Open Database"}, "values": {"longitudinal_sound_speed_of_a_polycrystal_in_km/s": 2.84, "shear_sound_speed_of_a_polycrystal_in_km/s": 1.35, "Debye_mean_of_the_sound_speeds_in_km/s": 1.5, "highest_sound_speed_in_any_direction_in_km/s": 3.06, "lowest_sound_speed_in_any_direction_in_km/s": 0.99, "acoustic_impedance_of_a_polycrystal_in_MRayl": 21.5, "Debye_temperature_from_the_elastic_constants_in_K": 143, "least_lattice_thermal_conductivity_at_300_K_by_Cahill's_model_in_W/(m_K)": 0.31, "lattice_thermal_conductivity_at_300_K_by_Slack's_formula_in_W/(m_K)": null}, "notes_on_the_results": {"notes": ["Sound, from the elastic constants by the DFT code's PBE: in a polycrystal 2.84 km/s lengthwise and 1.35 in shear, from a bulk modulus of 42.5 GPa, a shear modulus of 13.9 GPa and a density of 7.57 g/cm³. Its acoustic impedance is 21.5 MRayl.", "The three waves' speeds in km/s are 2.63, 1.68 and 1.68 along a. Over all directions they range from 0.99 to 3.06.", "Debye temperature: 143 K, from a mean speed of 1.50 km/s, which is over the single crystal's directions and weights the slowest waves most.", "Cahill's model gives 0.31 W/(m K) at 300 K for the conductivity that its lattice would have as a glass, which is roughly the least that it could have.", "In PBE it is a metal, whose electrons carry and scatter heat, so Slack's estimate is left out."]}, "run_times": {"this_calculation": ["PBE relaxation in a fixed cell for the elastic constants, 2 runs (2 atoms, 19×19×19 k-mesh, 3 steps): 22 to 25 s each on 16 vCPUs (Intel Xeon)."]}}